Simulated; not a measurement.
{"formula": "Ba3WO6", "space_group": "C2/m", "property": "dielectric response", "method": {"name": "r²SCAN perturbation theory, at 0 K", "program": "dft", "known_error": "In our tests against measurements, in r²SCAN, electronic permittivities under 5, in transition metals' compounds, were typically 10% off (4 crystals), and static ones from 20 to 40 were 16% off (20, mostly measured at room temperature)."}, "notes": ["The indices and the reflectance, at normal incidence, hold well below the gap and above the vibrations, and the polarisability is by Clausius and Mossotti's relation. A single permittivity is a mean over directions, and the single index and the reflectance follow from the mean electronic permittivity. The principal indices are listed lowest first, and the birefringence is their spread.", "Tensors have x along a and y in the plane of a and b, and a Born tensor is that of the atom at its site's listed position, with a row for each direction of the field. An element's sites are numbered in the structure's order.", "The listed frequencies are harmonic, at Γ and transverse, with each degenerate set given once. Stability away from Γ wasn't calculated.", "The values leave out spin–orbit coupling.", "The remaining notes are on the crystal's structure and ground state.", "In a wide-gap oxide of Ti, V, Nb, Ta, Mo or W, the gap in r²SCAN is typically 0 to 15% below the measured edge of absorption, by our tests."], "caution": "Some of these results are doubtful; see the notes after them.", "structure": {"cell": {"a": 10.536, "b": 6.11, "c": 6.317, "beta": 123.55}, "sites": [["Ba", "2a", 0, 0, 0], ["Ba", "4i", 0.2435, 0, 0.7283], ["W", "2d", 0, 0.5, 0.5], ["O", "4i", 0.2951, 0, 0.1988], ["O", "8j", 0.0583, 0.2774, 0.3519]], "relaxed_in": "r²SCAN", "starting_structure": "a calculated one from the Alexandria database"}, "values": {"static_permittivity": 28.5, "electronic_permittivity": 4.2, "ionic_permittivity": 24.3, "refractive_index": 2.05, "principal_refractive_indices": [2.043, 2.047, 2.055], "birefringence": 0.012, "reflectance_below_the_gap": 0.118, "electronic_polarisability_Å3_per_formula_unit": 20.9, "static_permittivity_tensor": [[28.3, 0, 2.5], [0, 38.0, 0], [2.5, 0, 19.1]], "electronic_permittivity_tensor": [[4.19, 0, 0.02], [0, 4.19, 0], [0.02, 0, 4.21]], "born_charges_e": [{"site": "Ba1", "mean": 3.24, "tensor": [[3.06, 0, -0.36], [0, 3.03, 0], [0.33, 0, 3.63]]}, {"site": "Ba2", "mean": 2.72, "tensor": [[2.66, 0, 0], [0, 2.79, 0], [-0.19, 0, 2.72]]}, {"site": "W", "mean": 7.54, "tensor": [[7.84, 0, 0.02], [0, 7.49, 0], [0.33, 0, 7.28]]}, {"site": "O1", "mean": -2.69, "tensor": [[-2.82, 0, -1.29], [0, -1.63, 0], [-1.33, 0, -3.62]]}, {"site": "O2", "mean": -2.71, "tensor": [[-2.64, 1.07, 0.73], [1.05, -3.21, -0.81], [0.59, -0.74, -2.28]]}], "infrared_active_frequencies_cm-1": [77, 107, 112, 114, 119, 147, 175, 227, 262, 274, 293, 308, 493, 504, 523], "permittivity_that_each_adds": [7.14, 0.31, 5.39, 1.37, 0.23, 2.14, 0.35, 0.02, 0.26, 1.74, 1.68, 1.88, 0.59, 0.66, 0.53], "other_optical_frequencies_cm-1": [71, 99, 100, 114, 142, 217, 399, 402, 421, 550, 559, 792], "highest_polar_longitudinal_frequency_cm-1": 674}, "ground_state": {"method": "r²SCAN", "program": "dft", "energy_above_hull_meV_per_atom": 30, "magnetic_order": "none"}, "notes_on_the_results": {"notes": ["The k-mesh may be coarse for the vibrations. It wasn't refined further, since a small error in their forces would change the static permittivity by under 4%.", "Of the 24.3 that the ions add to the mean permittivity, 7.14 comes from the vibration at 77 cm⁻¹ (kinetic energy 45% Ba, 39% O and 16% W), 5.39 from that at 112 cm⁻¹ (44% Ba, 34% O and 22% W) and 2.14 from that at 147 cm⁻¹ (55% Ba, 26% W and 18% O). The polar vibrations' mean frequency, weighted by what each adds and taken over inverse squares, is 111 cm⁻¹.", "The lowest optical vibration's kinetic energy is 69% Ba and 31% O, and the highest one's 100% O.", "The structure's symmetry forbids piezoelectricity.", "The remaining notes are on the crystal's structure and ground state.", "The crystal lies 30 meV per atom above another structure of this formula, one built by analogy with a form of Sr₃WO₆, in space group P1."]}, "run_times": {"this_property": ["r²SCAN DFPT Γ-point phonons, permittivity and Born charges with their ground state (10 atoms, 48 k-points, further k-points of its own for the field's response): 24 s on 16 vCPUs (AMD EPYC)."]}}